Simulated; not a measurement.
{"formula": "Na3Y2USe6", "space_group": "C2/m", "property": "magnetic ordering temperature, exchange couplings and magnons", "method": {"name": "r²SCAN+rVV10 fit to collinear orders' energies, with a classical Monte Carlo", "program": "The DFT code and UppASD 6.0.2", "known_error": "Our tests had too few crystals with such spins to give its error."}, "notes": ["These values belong to the calculated collinear order, which may well not be the real one, and another order would have others.", "The couplings are from the energies of collinear orders, with the relaxed crystal held. 10 runs were made, in cells of up to 24 atoms. The k-meshes have 30 to 32 points.", "The Curie–Weiss temperature is much rougher than an ordering temperature, and can have the wrong sign where couplings compete.", "With the same couplings, quantum spins S would have mean-field and Curie–Weiss temperatures (S + 1)/S times as large as these classical ones.", "The remaining notes are on the crystal's structure and ground state.", "A partly filled 5f shell has several states in r²SCAN, and a calculation can end in one that is up to 0.1 eV per atom above the lowest, with another gap and another ranking of the magnetic orders.", "The ground state's moments on uranium are the spins alone, without the orbital moments that spin–orbit coupling brings. The real moments on uranium, and their order, may be quite different, or they may vanish.", "r²SCAN puts the filled 5f levels of uranium too high and the empty ones too low, so the real gap may be much wider than r²SCAN's.", "The ground state's two gaps alone don't show whether spin–orbit coupling has inverted the bands.", "With spin–orbit coupling a gap in r²SCAN+rVV10 is usually too narrow, unless the bands are inverted, so it needn't be nearer the real one than the gap without.", "r²SCAN+rVV10 can choose the wrong magnetic order, or give one to a crystal that really has none."], "caution": "Some of these results are doubtful; see the notes after them.", "values": {"curie_temperature_K": null}, "structure": {"cell": {"a": 7.201, "b": 12.476, "c": 7.284, "beta": 109.26}, "sites": [["Na", "2a", 0, 0, 0], ["Na", "4g", 0, 0.3343, 0], ["Y", "4h", 0, 0.1668, 0.5], ["U", "2d", 0, 0.5, 0.5], ["Se", "4i", 0.238, 0, 0.7359], ["Se", "8j", 0.2489, 0.3297, 0.7354]], "relaxed_in": "r²SCAN+rVV10", "starting_structure": "a calculated one from the Alexandria database"}, "ground_state": {"method": "r²SCAN+rVV10", "program": "dft", "energy_above_hull_meV_per_atom": 6, "magnetic_order": "ferromagnetic", "kind_of_order_is_decided_in_this_method": false}, "notes_on_the_results": {"notes": ["Those differ slightly, which adds to the error of any difference between the runs, and can by itself fail a check.", "Because of the f moments of U, none of the figures below is given as a value.", "They are fitted to E = −Σ J e·e over pairs of unit vectors, so a positive J favours parallel spins. There are 5 couplings, out to 9.4 Å, which take in those of longer bonds. They have as many terms as there are energies, so nothing tests the fit. The spins are U 3.0 μB, by the orders' net moments. Spin–orbit coupling is left out, and the functional describes the f moments of U badly, so what follows may be far from the truth.", "The chief couplings in meV, each with the first atom's number of such neighbours: U–U +3.41 (4 at 7.20 Å), −2.85 (2 at 7.20 Å), +0.08 (2 at 7.28 Å), −0.06 (2 at 8.38 Å), +0.07 (4 at 9.36 Å).", "All of one atom's couplings add up to: U +8.24 meV.", "Cooled in UppASD, the model ends in a spiral with a period of about 24 Å, 0.95 meV per spin below this order. That gain is 18.8% of the cooled state's energy. In that state the U–U pairs at 7.20 Å that are parallel in this order have a mean cosine of +0.29, and the U–U pairs at 8.38 Å that are parallel in this order have a mean cosine of −0.03.", "In a classical Monte Carlo (UppASD) the cooled state orders at 16 K, against 39 K in mean field. That state isn't the collinear order that was calculated. The Curie–Weiss temperature is +32 K for these classical spins.", "The remaining notes are on the crystal's structure and ground state.", "The magnetic order is undecided, since the lowest states are too close to rank with confidence.", "The gap depends on the order: in r²SCAN+rVV10 and on the same k-points, another state, with opposed spins and no net moment, has a gap that is 0.07 eV wider."]}, "run_times": {"this_property": ["r²SCAN+rVV10 single point, 6 runs (24 atoms, spin-polarised): from 55 s to 2.2 min (both of those: 32 k-points) on 16 vCPUs (Intel Xeon), summing to 9.3 min.", "r²SCAN+rVV10 single point, 4 runs (24 atoms, 32 k-points, spin-polarised): 23 s to 2.0 min each on 16 vCPUs, summing to 5.4 min.", "UppASD, classical Heisenberg Monte Carlo temperature scan with the model's ground state (1 spin and 7 couplings per cell, supercells of some thousands of spins): 2.4 min on 16 vCPUs (AMD EPYC).", "Together these used 4.6 vCPU-hours."]}}